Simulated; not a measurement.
{"material": "amorphous SiO₂/largely crystalline HfO₂ with an oxide layer of 75% Lu and 25% Rb", "family": "dipole layers between amorphous silica and largely crystalline hafnia", "design": {"dopant": "Rb", "codopant": "Lu", "share": 75}, "added_cations_1e14_per_cm2": {"Lu": 5.44, "Rb": 1.81}, "method": "Learned potentials made this structure. NEP89 quenched the two films, and PET-MAD relaxed them, and then, with every mass set to 25 u, melted the middle of the stack at 5000 K, held it at 3200 K for 4.5 ps, cooled it to 1400 K in 9 ps and then to 100 K, and relaxed it. r²SCAN at 500 eV (PAW, Γ point, dipole correction) then relaxed it for up to 12 steps, towards 0.12 eV/Å. Atoms tagged 0 stayed where the potentials put them, and those tagged 2 moved as one body. The undoped stacks' and crystalline oxides' values were calculated beforehand in the DFT code, with the same PAW files. A threshold shift is the vacuum step of a blank, which is the same stack with a layer of HfO₂, less this stack's.", "check_against_measurements": "This method missed its check: for six elements, differences between mean shifts were 0.32 V off, where 0.25 was allowed and predicting no change gives 0.44. That supports a large change's direction, and not its size. The other quantities are unchecked. No measured shift was compared for Lu. No measured shift was compared for Rb.", "limits": "There is no silicon channel, gate metal or fixed charge, and the layer was put at the interface by hand. The potentials have no explicit long-range electrostatics. PET-MAD's energies favour large dipoles more than r²SCAN's do, so it probably exaggerates differences between layers. The slab's free faces can set its gap. The melt's height is fixed by an assumed volume for each oxide, which the added thickness mostly repeats.", "note": "This is one small glass. Its step scatters from glass to glass by 0.6 to 1.2 V, depending on the layer, so only the mean of many is a prediction. A state's shares are as the DFT code divides it among the atoms, and another division would give other shares.", "zero_of_the_shifts": "The blank only adds HfO₂ to HfO₂, which should shift nothing, yet its vacuum step lies 0.26 ± 0.05 V from that of the stack with no layer, for an unknown cause. So the zero of these shifts is unsure by about that much, and those from the blank were mostly more negative than the measured ones.", "threshold_shift_of_all_cells_V": {"mean": -0.663, "standard_error": 0.092, "cells": 127, "mean_from_the_stack_with_no_layer": -0.401}, "r2SCAN": {"vacuum_step_hafnia_less_silica_eV": 0.287, "slab_gap_eV": 3.847, "highest_filled_state_shares": {"O": 0.92, "Si": 0.01, "Hf": 0.03, "Lu": 0.05, "Rb": 0.0}, "lowest_empty_state_shares": {"O": 0.69, "Si": 0.27, "Hf": 0.0, "Lu": 0.01, "Rb": 0.03}, "threshold_shift_V": -1.294, "largest_force_left_eV_per_angstrom": 0.31, "dopants": {"Lu": {"effective_coordination_number": 5.56, "oxygen_bond_angstrom": 2.219, "share_of_its_oxygens_on_Si": 0.41, "share_of_its_oxygens_on_Hf": 0.66}, "Rb": {"effective_coordination_number": 5.04, "oxygen_bond_angstrom": 3.066, "share_of_its_oxygens_on_Si": 0.73, "share_of_its_oxygens_on_Hf": 0.36}}, "Si_O_Si_bridges": 42, "oxygens_on_one_Si": 12, "O_O_bonds": 0}, "structure_from_the_learned_potentials": {"cell_angstrom": [10.5, 10.5, 29.0], "elements": "O Si O Si O O O O O O Si O Si O O O O Si O Si O O O Si O O Si O O O O Si Si Si O O Si O Si O O O O O O O Si Si Si O Si O Si Si O Si O O O O Si O Si Si O O O O O O Si O O Hf O O Hf Hf Hf Hf O Hf O O Hf O Hf Hf Hf Hf O Hf O O O Hf O O Hf Hf O O O O O O O O O O O Hf Hf O O O O O Hf O Hf Hf O Hf Hf O O O Hf O O O O O O O Hf O O O O O O O Lu O O O O Lu Rb O O O O Rb O Lu Lu Lu Lu O", "tags": "011100111010010010100100011001100000111000110001110100000111101111111011211212222112122221111221122112222122121211212221211211122221121111121211111111111111111111", "positions_angstrom": [[3.092, 1.121, 7.521], [6.926, 8.292, 11.067], [5.51, 5.716, 9.389], [6.609, 5.258, 10.499], [2.183, 6.984, 5.73], [3.866, 6.94, 7.77], [1.769, 2.348, 9.35], [0.503, 6.293, 10.548], [1.304, 1.386, 11.656], [9.058, 6.115, 8.439], [1.357, 10.254, 11.127], [5.565, 9.463, 7.363], [1.804, 0.98, 8.486], [0.028, 4.336, 8.873], [3.583, 2.873, 5.707], [0.832, 9.074, 6.368], [9.759, 2.526, 10.339], [8.568, 6.41, 6.929], [1.861, 10.275, 9.564], [7.041, 9.083, 7.924], [3.903, 4.361, 8.004], [8.124, 8.903, 11.912], [1.005, 6.893, 8.041], [4.42, 4.039, 6.49], [9.868, 6.897, 6.039], [4.79, 5.462, 13.128], [5.708, 9.827, 13.1], [9.535, 0.22, 5.36], [8.294, 2.97, 7.99], [6.599, 8.993, 14.191], [2.398, 9.616, 12.122], [8.001, 0.454, 5.893], [0.483, 0.132, 6.095], [3.167, 1.306, 5.916], [6.786, 10.088, 5.155], [8.024, 4.979, 6.306], [1.788, 5.538, 11.273], [4.129, 2.844, 12.828], [5.321, 3.921, 12.923], [7.524, 7.674, 7.171], [7.779, 2.079, 5.714], [0.487, 0.898, 7.542], [6.993, 8.874, 9.519], [5.967, 4.085, 11.403], [7.997, 10.326, 7.422], [5.934, 3.531, 6.696], [3.774, 6.914, 6.126], [9.092, 3.594, 9.279], [0.872, 2.643, 10.67], [10.367, 9.71, 11.263], [7.532, 3.424, 6.638], [2.212, 6.086, 12.743], [3.947, 5.738, 8.877], [5.308, 9.598, 5.766], [4.627, 8.132, 5.414], [0.841, 7.464, 6.518], [4.285, 0.281, 5.348], [5.561, 8.843, 11.764], [7.061, 6.671, 11.149], [4.341, 10.184, 13.9], [6.792, 9.471, 15.732], [4.343, 5.45, 5.662], [0.073, 5.973, 9.008], [3.492, 5.95, 13.954], [7.966, 4.474, 10.02], [10.172, 8.112, 13.413], [1.362, 3.976, 11.419], [2.96, 5.723, 10.14], [7.129, 0.582, 15.74], [1.712, 0.873, 5.283], [9.496, 9.342, 12.638], [6.446, 3.521, 13.989], [3.616, 3.106, 21.838], [6.614, 8.166, 18.199], [2.459, 3.123, 17.98], [8.816, 8.352, 23.793], [1.335, 8.087, 18.129], [10.113, 3.101, 23.421], [2.202, 8.354, 22.32], [4.865, 3.102, 23.422], [6.337, 10.102, 22.031], [3.472, 3.164, 16.19], [0.017, 6.466, 18.054], [8.865, 6.601, 21.835], [8.738, 10.151, 19.737], [8.816, 1.354, 23.793], [10.113, 6.601, 23.421], [10.114, 10.101, 23.422], [7.45, 1.352, 22.317], [1.118, 4.859, 18.664], [4.999, 3.525, 17.672], [3.86, 3.098, 19.655], [2.411, 8.405, 20.081], [8.865, 10.1, 21.836], [3.567, 8.354, 23.796], [0.186, 1.245, 15.063], [1.708, 8.409, 16.237], [3.567, 4.858, 23.797], [2.201, 4.855, 22.321], [6.436, 4.839, 18.558], [4.314, 1.383, 16.192], [0.757, 4.852, 23.843], [3.567, 1.355, 23.795], [8.816, 4.853, 23.794], [1.088, 6.604, 22.032], [10.203, 4.923, 20.066], [8.867, 3.102, 21.834], [6.01, 8.351, 23.841], [2.407, 1.444, 20.159], [6.338, 3.101, 22.032], [9.404, 2.637, 14.701], [4.864, 10.101, 23.422], [1.086, 1.444, 18.42], [5.425, 9.286, 16.678], [6.009, 1.351, 23.844], [5.388, 6.517, 18.054], [1.087, 3.102, 22.034], [1.088, 10.104, 22.033], [7.451, 4.852, 22.317], [10.148, 1.149, 19.714], [2.2, 1.353, 22.321], [9.162, 6.684, 19.654], [10.116, 8.637, 19.256], [7.45, 8.352, 22.318], [3.682, 10.133, 19.742], [2.44, 4.67, 20.176], [7.728, 1.447, 20.271], [3.616, 10.103, 21.837], [4.864, 6.601, 23.421], [6.337, 6.601, 22.03], [3.616, 6.605, 21.837], [4.84, 1.299, 19.308], [7.733, 8.39, 16.448], [0.758, 8.352, 23.845], [5.048, 4.694, 19.996], [4.992, 8.695, 19.431], [8.948, 3.072, 19.689], [2.477, 6.416, 18.198], [10.483, 3.192, 18.246], [0.758, 1.351, 23.845], [7.6, 3.138, 18.135], [6.009, 4.851, 23.843], [7.7, 8.259, 20.136], [2.477, 10.21, 18.078], [1.685, 8.384, 13.931], [7.706, 4.784, 20.197], [3.26, 4.846, 15.111], [3.518, 7.45, 14.461], [7.839, 6.403, 18.216], [2.958, 1.186, 13.333], [8.522, 6.099, 14.983], [1.729, 10.399, 14.555], [1.946, 2.354, 15.063], [9.41, 0.166, 13.61], [0.091, 0.667, 16.912], [5.518, 1.46, 10.091], [6.416, 0.684, 12.607], [3.444, 9.822, 16.017], [6.229, 1.47, 17.628], [3.954, 6.676, 19.669], [7.633, 1.762, 14.033], [7.332, 10.197, 18.37]]}, "structure_after_r2SCAN": {"cell_angstrom": [10.5, 10.5, 29.0], "elements": "O Si O Si O O O O O O Si O Si O O O O Si O Si O O O Si O O Si O O O O Si Si Si O O Si O Si O O O O O O O Si Si Si O Si O Si Si O Si O O O O Si O Si Si O O O O O O Si O O Hf O O Hf Hf Hf Hf O Hf O O Hf O Hf Hf Hf Hf O Hf O O O Hf O O Hf Hf O O O O O O O O O O O Hf Hf O O O O O Hf O Hf Hf O Hf Hf O O O Hf O O O O O O O Hf O O O O O O O Lu O O O O Lu Rb O O O O Rb O Lu Lu Lu Lu O", "tags": "011100111010010010100100011001100000111000110001110100000111101111111011211212222112122221111221122112222122121211212221211211122221121111121211111111111111111111", "positions_angstrom": [[3.092, 1.121, 7.521], [6.779, 8.295, 11.006], [5.501, 5.677, 9.419], [6.636, 5.27, 10.527], [2.183, 6.984, 5.73], [3.866, 6.94, 7.77], [1.799, 2.343, 9.356], [0.462, 6.266, 10.526], [1.353, 1.301, 11.635], [9.058, 6.115, 8.439], [1.241, 10.168, 11.055], [5.565, 9.463, 7.363], [1.804, 0.98, 8.486], [0.022, 4.321, 8.821], [3.583, 2.873, 5.707], [0.832, 9.074, 6.368], [9.79, 2.499, 10.317], [8.568, 6.41, 6.929], [1.821, 10.249, 9.513], [7.041, 9.083, 7.924], [3.903, 4.361, 8.004], [7.874, 9.117, 11.784], [1.005, 6.893, 8.041], [4.42, 4.039, 6.49], [9.868, 6.897, 6.039], [4.648, 5.584, 13.102], [5.418, 9.801, 12.908], [9.535, 0.22, 5.36], [8.294, 2.97, 7.99], [6.362, 9.04, 14.007], [2.107, 9.187, 11.902], [8.001, 0.454, 5.893], [0.483, 0.132, 6.095], [3.167, 1.306, 5.916], [6.786, 10.088, 5.155], [8.024, 4.979, 6.306], [1.744, 5.516, 11.243], [3.888, 3.037, 12.54], [5.106, 4.018, 12.884], [7.524, 7.674, 7.171], [7.779, 2.079, 5.714], [0.487, 0.898, 7.542], [6.916, 8.821, 9.47], [6.02, 4.161, 11.51], [7.997, 10.326, 7.422], [5.934, 3.531, 6.696], [3.774, 6.914, 6.126], [9.104, 3.576, 9.282], [0.896, 2.586, 10.689], [10.169, 9.867, 11.112], [7.532, 3.424, 6.638], [2.081, 6.119, 12.71], [3.947, 5.738, 8.877], [5.308, 9.598, 5.766], [4.627, 8.132, 5.414], [0.841, 7.464, 6.518], [4.285, 0.281, 5.348], [5.35, 8.764, 11.608], [7.079, 6.7, 11.133], [4.025, 10.054, 13.664], [6.486, 9.485, 15.555], [4.343, 5.45, 5.662], [0.069, 5.952, 8.986], [3.338, 6.059, 13.927], [7.972, 4.456, 10.032], [9.858, 8.189, 13.218], [1.318, 3.956, 11.405], [2.93, 5.695, 10.118], [6.806, 0.599, 15.588], [1.712, 0.873, 5.283], [9.274, 9.47, 12.46], [6.032, 3.463, 14.057], [3.156, 3.053, 21.61], [6.19, 8.113, 17.975], [2.052, 3.083, 17.787], [8.356, 8.299, 23.564], [0.885, 8.052, 17.916], [9.653, 3.048, 23.192], [1.742, 8.3, 22.091], [4.405, 3.048, 23.194], [5.877, 10.048, 21.802], [3.108, 3.221, 16.049], [-0.429, 6.42, 17.831], [8.406, 6.548, 21.606], [8.31, 10.095, 19.532], [8.356, 1.301, 23.564], [9.653, 6.548, 23.192], [9.654, 10.047, 23.193], [6.99, 1.298, 22.088], [0.679, 4.822, 18.459], [4.614, 3.42, 17.477], [3.427, 3.04, 19.472], [1.954, 8.368, 19.846], [8.405, 10.047, 21.607], [3.107, 8.301, 23.568], [-0.071, 1.346, 14.77], [1.259, 8.364, 16.023], [3.107, 4.805, 23.568], [1.741, 4.802, 22.092], [6.008, 4.794, 18.334], [3.837, 1.421, 15.646], [0.297, 4.799, 23.614], [3.107, 1.302, 23.567], [8.357, 4.8, 23.565], [0.628, 6.55, 21.803], [9.767, 4.881, 19.852], [8.407, 3.049, 21.606], [5.55, 8.298, 23.612], [1.961, 1.386, 19.936], [5.878, 3.048, 21.803], [9.055, 2.71, 14.545], [4.404, 10.048, 23.193], [0.681, 1.408, 18.175], [5.085, 9.322, 16.45], [5.549, 1.298, 23.615], [4.957, 6.463, 17.82], [0.628, 3.049, 21.805], [0.628, 10.05, 21.804], [6.991, 4.798, 22.089], [9.703, 1.082, 19.417], [1.74, 1.3, 22.093], [8.709, 6.624, 19.43], [9.663, 8.589, 19.026], [6.99, 8.299, 22.089], [3.237, 10.083, 19.52], [2.005, 4.622, 19.957], [7.282, 1.411, 20.024], [3.156, 10.05, 21.609], [4.404, 6.548, 23.192], [5.877, 6.548, 21.802], [3.156, 6.551, 21.608], [4.386, 1.241, 19.061], [7.387, 8.382, 16.285], [0.299, 8.299, 23.616], [4.612, 4.644, 19.765], [4.538, 8.65, 19.166], [8.53, 3.021, 19.466], [2.033, 6.38, 17.972], [10.068, 3.156, 18.035], [0.299, 1.298, 23.616], [7.209, 3.11, 17.91], [5.549, 4.797, 23.614], [7.247, 8.191, 19.899], [2.085, 10.167, 17.829], [1.358, 8.337, 13.751], [7.271, 4.75, 19.964], [3.071, 4.925, 15.035], [3.281, 7.548, 14.463], [7.412, 6.343, 17.969], [2.941, 1.361, 13.47], [8.47, 6.12, 15.061], [1.474, 10.435, 14.292], [1.586, 2.547, 14.807], [9.139, 0.286, 13.41], [-0.202, 0.708, 16.588], [5.09, 1.783, 10.058], [6.015, 0.731, 12.446], [3.07, 9.685, 15.78], [5.886, 1.431, 17.47], [3.515, 6.628, 19.438], [7.327, 1.773, 13.881], [6.903, 10.143, 18.179]]}, "run_times": ["melt and quench of 2 cells with the learned potential PET-MAD, 64 runs (162 atoms): 2,003 to 5,338 s each on 4 vCPUs (AMD EPYC, Intel Xeon).", "r²SCAN relaxation, 128 runs (162 atoms): 145 to 901 s each on 16 vCPUs (AMD EPYC, Intel Xeon).", "HSE06 single point, 4 runs (162 atoms): 586 to 920 s each on 16 vCPUs (AMD EPYC, Intel Xeon)."]}